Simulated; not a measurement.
{"formula": "Fe2Co5SiB2", "space_group": "P4/mbm", "property": "magnetocrystalline anisotropy and orbital moments", "method": {"name": "r²SCAN with spin–orbit coupling, in the projected form, by second variation, summed by tetrahedra, without the spins' canting", "program": "dft", "known_error": "On 20 ferromagnetic metals in our tests, given their measured structures and orders, it had the measured easy direction for 16 and the anisotropy constant within a factor of two for 10, but another order can reverse its sign. r²SCAN has no unique form for spins that can tilt. On 60 random magnets with small cells, in the DFT code but with smearing, older PAW data and coarser k-meshes, the spin–orbit part in its multicollinear form, which we trust less, differed from the projected form's by a median of 21%, and had the other sign for 6."}, "notes": ["Spin–orbit coupling is added to the collinear state by second variation. In r²SCAN the spin moments within atomic spheres are Fe 3.22, Co1 1.06, Co2 1.09, B −0.08 μB. The magnetic atoms are taken to be those of Fe, Co1 and Co2.", "The anisotropy is for 0 K, and includes the dipolar energy. We haven't tested the orbital moments against measurements.", "An element's sites are numbered as they come in the structure.", "The remaining notes are on the crystal's structure and ground state.", "r²SCAN puts the magnetic metals Cr, Fe and Co too low in energy beside many of their compounds, so one that has been made can seem unstable, most of all where that element is among its competing phases.", "r²SCAN can give a metal moments that are too large, or that the real one lacks, and can choose the wrong order."], "values": {"anisotropy_constant_MJ_per_m3": -0.32, "anisotropy_energy_meV_per_magnetic_atom": -0.028, "easy_plane_at_right_angles_to": "c", "direction_is_clear_of_the_k_point_error": true, "field_that_turns_it_out_of_the_plane_T": 0.61, "spin_magnetisation_T": 1.32, "orbital_moments_μB": {"spins along c": {"Fe": 0.047, "Co1": 0.02, "Co2": 0.026}, "spins along a": {"Fe": 0.053, "Co1": 0.03, "Co2": 0.032}}}, "structure": {"cell": {"a": 8.432, "c": 2.757}, "sites": [["Fe", "4g", 0.1758, 0.6758, 0], ["Co", "2c", 0, 0.5, 0.5], ["Co", "8j", 0.0695, 0.2124, 0.5], ["Si", "2a", 0, 0, 0], ["B", "4g", 0.3755, 0.8755, 0]], "relaxed_in": "r²SCAN", "starting_structure": "a calculated one from the Alexandria database"}, "ground_state": {"method": "r²SCAN", "program": "dft", "energy_above_hull_meV_per_atom": 45, "magnetic_order": "ferromagnetic"}, "notes_on_the_results": {"notes": ["The spins lie in the plane at right angles to c. Along c they cost 0.0277 meV per magnetic atom more, so K = −0.317 MJ/m³, to within about 0.016 from the k-points and how they are summed.", "In meV per magnetic atom, the energy along a less that along c is made of −0.0352 from spin–orbit coupling in second variation with smearing, −0.0027 from removing the smearing and +0.0103 from the dipolar fields between the atoms (without a sample's shape). Half the change in each element's spin–orbit energy is Fe −0.0247, Co −0.0086, Si −0.0001, B +0.0001. That splits what two elements cause together equally between them, and would add up to the first part if second order were exact.", "Orbital moments are means over a site's atoms, projected on orthogonalised (Löwdin) atomic orbitals, in second variation, and positive where parallel to the atom's spin.", "As a magnet it has no easy axis, and so no magnetic hardness.", "The dipolar part is summed over the spin density of the run without spin–orbit coupling. It leaves out each atom's field on itself, taking an atom to be all the points that lie nearest to it. With touching spheres as the atoms, it would be +0.0100 meV per magnetic atom, in place of +0.0103.", "In its projected form, r²SCAN sees the spin density only along the direction that is being tested, so a tilt of the spins away from that direction has no exchange field. Symmetry lets the spins cant when they lie along some of these directions. The projected form leaves out the energy of that canting, which can exceed the whole anisotropy, and reverse its sign.", "The finest k-mesh has 2,048 points. The directions' energies are summed on it by tetrahedra, which have no smearing but converge more slowly with the k-mesh. The density, the spin and orbital moments and the elements' shares have a Gaussian smearing of 0.1 eV. The PAW data and the cutoff, of 561 eV, are the defaults of the DFT code."]}, "run_times": {"this_property": ["r²SCAN single point (20 atoms, 256 k-points, spin-polarised): 27 s on 8 vCPUs (Intel Xeon).", "NumPy and SciPy, dipolar sum over the spin density: 9 s on 8 vCPUs (Intel Xeon).", "r²SCAN single point with force-theorem magnetic anisotropy, continued from the converged state (20 atoms, 256 k-points, 2,048-point k-mesh for the non-self-consistent bands, spin-polarised): 5.8 min on 8 vCPUs (Intel Xeon).", "Together these used 51 vCPU-minutes."]}}